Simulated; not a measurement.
{"formula": "C10H16ClNO", "space_group": "P2_1", "property": "band gap under pressure", "method": {"name": "r²SCAN+rVV10, from cells of slightly less and more volume with the shape and atoms relaxed, at 0 K", "program": "dft", "known_error": "In our tests of r²SCAN on nine mostly stiff crystals without moments, the gap's dE/d ln V was on average 1.0 eV from the measured one and its dE/dP 7 meV per GPa, though a soft crystal's error per GPa can be many times that."}, "notes": ["The remaining notes are on the crystal's structure and ground state.", "In a crystal of molecules, the gap in r²SCAN+rVV10 was typically 35 to 45% narrower than by G₀W₀ in our tests."], "caution": "Some of these results are doubtful; see the notes after them.", "values": {"gap_slope_with_pressure_meV_per_GPa": null, "gap_slope_with_log_volume_eV": null, "least_direct_gap_slope_with_log_volume_eV": null, "hydrostatic_bulk_modulus_GPa": null}, "structure": {"cell": {"a": 7.135, "b": 6.122, "c": 12.126, "beta": 101.09}, "sites": [["C", "2a", 0.0438, 0, 0.3112], ["C", "2a", 0.1649, 0.3173, 0.9899], ["C", "2a", 0.2114, 0.6071, 0.456], ["C", "2a", 0.1972, 0.1623, 0.9119], ["C", "2a", 0.2235, 0.2769, 0.1043], ["C", "2a", 0.2277, 0.8812, 0.3041], ["C", "2a", 0.288, 0.9667, 0.9483], ["C", "2a", 0.3143, 0.0816, 0.1412], ["C", "2a", 0.3463, 0.9265, 0.0624], ["C", "2a", 0.3757, 0.0287, 0.2645], ["H", "2a", 0.015, 0.5742, 0.7698], ["H", "2a", 0.0715, 0.1299, 0.3736], ["H", "2a", 0.0633, 0.3895, 0.667], ["H", "2a", 0.0666, 0.6579, 0.4591], ["H", "2a", 0.0941, 0.4703, 0.9628], ["H", "2a", 0.1567, 0.193, 0.8225], ["H", "2a", 0.1983, 0.3971, 0.1655], ["H", "2a", 0.2102, 0.4711, 0.3982], ["H", "2a", 0.2011, 0.7409, 0.2474], ["H", "2a", 0.2859, 0.5598, 0.5395], ["H", "2a", 0.3288, 0.9143, 0.4774], ["H", "2a", 0.3155, 0.847, 0.8873], ["H", "2a", 0.4187, 0.7747, 0.0905], ["H", "2a", 0.4537, 0.7362, 0.4128], ["H", "2a", 0.5, 0.3076, 0.3236], ["H", "2a", 0.5102, 0.9362, 0.2749], ["O", "2a", 0.3966, 0.2119, 0.3369], ["N", "2a", 0.3171, 0.7913, 0.4172], ["Cl", "2a", 0.3058, 0.0734, 0.6306]], "relaxed_in": "r²SCAN+rVV10", "starting_structure": "a measured one from the Crystallography Open Database"}, "ground_state": {"method": "r²SCAN+rVV10", "program": "dft", "energy_above_hull_meV_per_atom": 128, "band_gap_eV": 4.39, "magnetic_order": "none"}, "notes_on_the_results": {"notes": ["Under pressure the cell shears or folds, by up to 6.7%, so no slope is given.", "Its elastic constants didn't settle whether the structure is mechanically stable, and these results are for it with its symmetry kept."]}, "run_times": {"this_property": ["r²SCAN+rVV10 relaxation in a fixed cell, 7 runs (58 atoms, 90 k-points): from 19 s (1 step) to 90 s (10 steps) on 16 vCPUs (AMD EPYC), summing to 7.7 min."]}}